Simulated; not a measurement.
{"material": "amorphous Sc₀.₉Ta₀.₁O₁.₆ on GaN", "family": "amorphous insulators on GaN and silicon carbide", "design": {"channel": "GaN", "host": "Sc", "guest": "Ta", "share": 0.1, "nitrogen": 0}, "what": "one periodic stack of amorphous Sc₀.₉Ta₀.₁O₁.₆ and GaN(0001), with two interfaces", "formula": "Ga120Sc38Ta4H18N120O76", "method": "Quenched from the melt with the learned potential PET-MAD, and partly relaxed in r²SCAN with the channel's inner planes held. The barriers use this stack's line-up, HSE06 edges for the channel, and dielectric-dependent PBE0 edges for the vibrating glass. The channel is two mirrored halves, whose backs are capped with hydrogen and face each other across a gap.", "check_against_measurements": {"summary": "Barriers for holes were compared with 18 photoemission values from three groups, mostly of simple oxides on GaN. A change of insulator within one group's values was 0.63 eV off, against 1.03 eV for predicting no change, but among the metal oxides alone it was hardly better than predicting no change. Barriers for electrons failed the same check (1.6 eV off, no better than no change), and oxynitrides, the interface's own dipole and the other properties are unchecked.", "properties": {"barrier for holes": {"bar": "missed, with an error in a change of 0.63 eV, where 0.5 was allowed and predicting no change gives 1.03", "least_change_taken_as_resolved": "0.65 eV"}}, "failed": {"barrier for electrons": "an error in a change of 1.63 eV, against a bar of 0.50 and 1.60 for predicting no change"}}, "known_limit": "Against 12 measured cases on GaN and SiC, ten of this method's conduction edges were within about 0.8 eV, as often high as low. MgO's was about 3 eV too low, and that of an oxide of Al and Ti 1.5 eV too high. So a change in the barrier for electrons between insulators was no better than predicting none.", "caveats": ["By our own rule, a cell is partly crystallised if its cations' strongest Bragg peak is over half a perfect crystal's. Glassy ones have 0.15 to 0.4 of it, and some lie between.", "The hybrid's gaps of these glasses can miss those of real films by about 2 eV either way. Silica's is 9.9 eV against a measured 8.9 (Afanas'ev and Stesmans, 2000), and MgO's barriers on GaN are 2.3 eV for holes and 0.1 for electrons, against a measured 1.2 and 2.8 (Supardan and colleagues, 2019)."], "quench_ps": 13.8, "partly_crystallised": false, "strongest_bragg_peak_of_the_cations": 0.355, "barriers_ev": {"electrons": 1.278, "holes": 1.32}, "r2scan_gap_at_one_k_point_ev": 2.369, "largest_force_left_ev_angstrom": 0.054, "structure_from_learned_potential": {"lattice_angstrom": [[9.567, 5.524, 0.0], [-9.567, 5.524, 0.0], [0.0, 0.0, 47.149]], "sites_fractional": [["Ga", 0.0001, 0.505, 0.5948], ["Ga", 0.1682, 0.8375, 0.5937], ["Ga", 0.0038, 0.0042, 0.5975], ["Ga", 0.1669, 0.3349, 0.5968], ["Ga", 0.3322, 0.6657, 0.593], ["Ga", 0.3395, 0.1735, 0.5961], ["Ga", 0.502, 0.5017, 0.5945], ["Ga", 0.6636, 0.8341, 0.5956], ["Ga", 0.5002, 0.0003, 0.593], ["Ga", 0.669, 0.3347, 0.5931], ["Ga", 0.8294, 0.6742, 0.5919], ["Ga", 0.8374, 0.1685, 0.5958], ["N", 0.1664, 0.6698, 0.5806], ["N", 0.3351, 0.0054, 0.5815], ["N", 0.1707, 0.1707, 0.5825], ["N", 0.3337, 0.4978, 0.5816], ["N", 0.499, 0.8334, 0.5803], ["N", 0.5023, 0.3359, 0.5809], ["N", 0.6619, 0.6691, 0.5801], ["N", 0.8346, 0.9997, 0.5829], ["N", 0.6705, 0.1674, 0.581], ["N", 0.8337, 0.5053, 0.5814], ["N", 0.0011, 0.8392, 0.5808], ["N", 0.0006, 0.3373, 0.582], ["Ga", 0.1664, 0.667, 0.5396], ["Ga", 0.3335, 0.0012, 0.5399], ["Ga", 0.1671, 0.1671, 0.5409], ["Ga", 0.333, 0.4988, 0.5401], ["Ga", 0.5003, 0.8331, 0.5395], ["Ga", 0.4997, 0.3333, 0.5398], ["Ga", 0.6654, 0.667, 0.5393], ["Ga", 0.8338, 0.9997, 0.5409], ["Ga", 0.6678, 0.1665, 0.5398], ["Ga", 0.8338, 0.5006, 0.5397], ["Ga", 0.0006, 0.8352, 0.5398], ["Ga", 0.0002, 0.3336, 0.5404], ["N", 0.0, 0.5, 0.5264], ["N", 0.1667, 0.8333, 0.5264], ["N", 0.0, 0.0, 0.5264], ["N", 0.1667, 0.3333, 0.5264], ["N", 0.3333, 0.6667, 0.5264], ["N", 0.3333, 0.1667, 0.5264], ["N", 0.5, 0.5, 0.5264], ["N", 0.6667, 0.8333, 0.5264], ["N", 0.5, 0.0, 0.5264], ["N", 0.6667, 0.3333, 0.5264], ["N", 0.8333, 0.6667, 0.5264], ["N", 0.8333, 0.1667, 0.5264], ["Ga", 0.0, 0.5, 0.4849], ["Ga", 0.1667, 0.8333, 0.4849], ["Ga", 0.0, 0.0, 0.4849], ["Ga", 0.1667, 0.3333, 0.4849], ["Ga", 0.3333, 0.6667, 0.4849], ["Ga", 0.3333, 0.1667, 0.4849], ["Ga", 0.5, 0.5, 0.4849], ["Ga", 0.6667, 0.8333, 0.4849], ["Ga", 0.5, 0.0, 0.4849], ["Ga", 0.6667, 0.3333, 0.4849], ["Ga", 0.8333, 0.6667, 0.4849], ["Ga", 0.8333, 0.1667, 0.4849], ["N", 0.1667, 0.6667, 0.4713], ["N", 0.3333, 1.0, 0.4713], ["N", 0.1667, 0.1667, 0.4713], ["N", 0.3333, 0.5, 0.4713], ["N", 0.5, 0.8333, 0.4713], ["N", 0.5, 0.3333, 0.4713], ["N", 0.6667, 0.6667, 0.4713], ["N", 0.8333, 1.0, 0.4713], ["N", 0.6667, 0.1667, 0.4713], ["N", 0.8333, 0.5, 0.4713], ["N", 0.0, 0.8333, 0.4713], ["N", 1.0, 0.3333, 0.4713], ["Ga", 0.1667, 0.6667, 0.4298], ["Ga", 0.3333, 1.0, 0.4298], ["Ga", 0.1667, 0.1667, 0.4298], ["Ga", 0.3333, 0.5, 0.4298], ["Ga", 0.5, 0.8333, 0.4298], ["Ga", 0.5, 0.3333, 0.4298], ["Ga", 0.6667, 0.6667, 0.4298], ["Ga", 0.8333, 1.0, 0.4298], ["Ga", 0.6667, 0.1667, 0.4298], ["Ga", 0.8333, 0.5, 0.4298], ["Ga", 0.0, 0.8333, 0.4298], ["Ga", 1.0, 0.3333, 0.4298], ["N", 0.0, 0.5, 0.4163], ["N", 0.1667, 0.8333, 0.4163], ["N", 0.0, 0.0, 0.4163], ["N", 0.1667, 0.3333, 0.4163], ["N", 0.3333, 0.6667, 0.4163], ["N", 0.3333, 0.1667, 0.4163], ["N", 0.5, 0.5, 0.4163], ["N", 0.6667, 0.8333, 0.4163], ["N", 0.5, 0.0, 0.4163], ["N", 0.6667, 0.3333, 0.4163], ["N", 0.8333, 0.6667, 0.4163], ["N", 0.8333, 0.1667, 0.4163], ["Ga", 0.0, 0.5, 0.3747], ["Ga", 0.1667, 0.8333, 0.3747], ["Ga", 0.0, 0.0, 0.3747], ["Ga", 0.1667, 0.3333, 0.3747], ["Ga", 0.3333, 0.6667, 0.3747], ["Ga", 0.3333, 0.1667, 0.3747], ["Ga", 0.5, 0.5, 0.3747], ["Ga", 0.6667, 0.8333, 0.3747], ["Ga", 0.5, 0.0, 0.3747], ["Ga", 0.6667, 0.3333, 0.3747], ["Ga", 0.8333, 0.6667, 0.3747], ["Ga", 0.8333, 0.1667, 0.3747], ["N", 0.1667, 0.6667, 0.3612], ["N", 0.3333, 1.0, 0.3612], ["N", 0.1667, 0.1667, 0.3612], ["N", 0.3333, 0.5, 0.3612], ["N", 0.5, 0.8333, 0.3612], ["N", 0.5, 0.3333, 0.3612], ["N", 0.6667, 0.6667, 0.3612], ["N", 0.8333, 1.0, 0.3612], ["N", 0.6667, 0.1667, 0.3612], ["N", 0.8333, 0.5, 0.3612], ["N", 0.0, 0.8333, 0.3612], ["N", 1.0, 0.3333, 0.3612], ["H", 0.3333, 1.0, 0.3395], ["H", 0.1667, 0.1667, 0.3395], ["H", 0.3333, 0.5, 0.3395], ["H", 0.5, 0.8333, 0.3395], ["H", 0.6667, 0.6667, 0.3395], ["H", 0.6667, 0.1667, 0.3395], ["H", 0.8333, 0.5, 0.3395], ["H", 0.0, 0.8333, 0.3395], ["H", 1.0, 0.3333, 0.3395], ["Ga", 0.0014, 0.5015, 0.9992], ["Ga", 0.1691, 0.8341, 0.9992], ["Ga", 0.0036, 0.0026, 0.0004], ["Ga", 0.1687, 0.3357, 0.9987], ["Ga", 0.3348, 0.669, 0.9998], ["Ga", 0.3369, 0.1702, 0.0003], ["Ga", 0.4996, 0.5012, 0.9997], ["Ga", 0.6701, 0.8355, 0.0024], ["Ga", 0.5044, 0.0051, 0.0008], ["Ga", 0.6701, 0.3354, 0.0022], ["Ga", 0.8351, 0.667, 0.0011], ["Ga", 0.8351, 0.1673, 0.9984], ["N", 0.1681, 0.6688, 0.0136], ["N", 0.334, 0.0018, 0.0134], ["N", 0.1704, 0.1705, 0.0132], ["N", 0.3346, 0.5028, 0.0135], ["N", 0.5015, 0.8359, 0.0134], ["N", 0.5015, 0.3361, 0.0139], ["N", 0.6671, 0.6653, 0.0143], ["N", 0.8377, 0.0027, 0.0144], ["N", 0.6707, 0.1678, 0.0143], ["N", 0.8366, 0.5015, 0.0141], ["N", 0.003, 0.8347, 0.0134], ["N", 0.0015, 0.3345, 0.0126], ["Ga", 0.1667, 0.667, 0.0548], ["Ga", 0.333, 0.0, 0.0549], ["Ga", 0.1673, 0.1676, 0.0548], ["Ga", 0.3334, 0.5003, 0.0548], ["Ga", 0.4997, 0.8334, 0.0551], ["Ga", 0.4999, 0.3338, 0.0552], ["Ga", 0.6665, 0.6659, 0.0553], ["Ga", 0.8344, 0.0011, 0.0552], ["Ga", 0.6678, 0.1664, 0.0553], ["Ga", 0.8344, 0.5003, 0.0553], ["Ga", 0.0008, 0.8337, 0.0549], ["Ga", 0.0002, 0.3333, 0.0543], ["N", 0.0, 0.5, 0.0687], ["N", 0.1667, 0.8333, 0.0687], ["N", 0.0, 0.0, 0.0687], ["N", 0.1667, 0.3333, 0.0687], ["N", 0.3333, 0.6667, 0.0687], ["N", 0.3333, 0.1667, 0.0687], ["N", 0.5, 0.5, 0.0687], ["N", 0.6667, 0.8333, 0.0687], ["N", 0.5, 0.0, 0.0687], ["N", 0.6667, 0.3333, 0.0687], ["N", 0.8333, 0.6667, 0.0687], ["N", 0.8333, 0.1667, 0.0687], ["Ga", 0.0, 0.5, 0.1102], ["Ga", 0.1667, 0.8333, 0.1102], ["Ga", 0.0, 0.0, 0.1102], ["Ga", 0.1667, 0.3333, 0.1102], ["Ga", 0.3333, 0.6667, 0.1102], ["Ga", 0.3333, 0.1667, 0.1102], ["Ga", 0.5, 0.5, 0.1102], ["Ga", 0.6667, 0.8333, 0.1102], ["Ga", 0.5, 0.0, 0.1102], ["Ga", 0.6667, 0.3333, 0.1102], ["Ga", 0.8333, 0.6667, 0.1102], ["Ga", 0.8333, 0.1667, 0.1102], ["N", 0.1667, 0.6667, 0.1237], ["N", 0.3333, 1.0, 0.1237], ["N", 0.1667, 0.1667, 0.1237], ["N", 0.3333, 0.5, 0.1237], ["N", 0.5, 0.8333, 0.1237], ["N", 0.5, 0.3333, 0.1237], ["N", 0.6667, 0.6667, 0.1237], ["N", 0.8333, 1.0, 0.1237], ["N", 0.6667, 0.1667, 0.1237], ["N", 0.8333, 0.5, 0.1237], ["N", 0.0, 0.8333, 0.1237], ["N", 1.0, 0.3333, 0.1237], ["Ga", 0.1667, 0.6667, 0.1653], ["Ga", 0.3333, 1.0, 0.1653], ["Ga", 0.1667, 0.1667, 0.1653], ["Ga", 0.3333, 0.5, 0.1653], ["Ga", 0.5, 0.8333, 0.1653], ["Ga", 0.5, 0.3333, 0.1653], ["Ga", 0.6667, 0.6667, 0.1653], ["Ga", 0.8333, 1.0, 0.1653], ["Ga", 0.6667, 0.1667, 0.1653], ["Ga", 0.8333, 0.5, 0.1653], ["Ga", 0.0, 0.8333, 0.1653], ["Ga", 1.0, 0.3333, 0.1653], ["N", 0.0, 0.5, 0.1788], ["N", 0.1667, 0.8333, 0.1788], ["N", 0.0, 0.0, 0.1788], ["N", 0.1667, 0.3333, 0.1788], ["N", 0.3333, 0.6667, 0.1788], ["N", 0.3333, 0.1667, 0.1788], ["N", 0.5, 0.5, 0.1788], ["N", 0.6667, 0.8333, 0.1788], ["N", 0.5, 0.0, 0.1788], ["N", 0.6667, 0.3333, 0.1788], ["N", 0.8333, 0.6667, 0.1788], ["N", 0.8333, 0.1667, 0.1788], ["Ga", 0.0, 0.5, 0.2203], ["Ga", 0.1667, 0.8333, 0.2203], ["Ga", 0.0, 0.0, 0.2203], ["Ga", 0.1667, 0.3333, 0.2203], ["Ga", 0.3333, 0.6667, 0.2203], ["Ga", 0.3333, 0.1667, 0.2203], ["Ga", 0.5, 0.5, 0.2203], ["Ga", 0.6667, 0.8333, 0.2203], ["Ga", 0.5, 0.0, 0.2203], ["Ga", 0.6667, 0.3333, 0.2203], ["Ga", 0.8333, 0.6667, 0.2203], ["Ga", 0.8333, 0.1667, 0.2203], ["N", 0.1667, 0.6667, 0.2339], ["N", 0.3333, 1.0, 0.2339], ["N", 0.1667, 0.1667, 0.2339], ["N", 0.3333, 0.5, 0.2339], ["N", 0.5, 0.8333, 0.2339], ["N", 0.5, 0.3333, 0.2339], ["N", 0.6667, 0.6667, 0.2339], ["N", 0.8333, 1.0, 0.2339], ["N", 0.6667, 0.1667, 0.2339], ["N", 0.8333, 0.5, 0.2339], ["N", 0.0, 0.8333, 0.2339], ["N", 1.0, 0.3333, 0.2339], ["H", 0.3333, 1.0, 0.2555], ["H", 0.1667, 0.1667, 0.2555], ["H", 0.3333, 0.5, 0.2555], ["H", 0.5, 0.8333, 0.2555], ["H", 0.6667, 0.6667, 0.2555], ["H", 0.6667, 0.1667, 0.2555], ["H", 0.8333, 0.5, 0.2555], ["H", 0.0, 0.8333, 0.2555], ["H", 1.0, 0.3333, 0.2555], ["O", 0.0763, 0.8848, 0.7368], ["Sc", 0.6586, 0.6706, 0.6583], ["Sc", 0.1493, 0.506, 0.6549], ["Sc", 0.6108, 0.8144, 0.8797], ["O", 0.8276, 0.2025, 0.8136], ["O", 0.0331, 0.3587, 0.6844], ["O", 0.3518, 0.3549, 0.8567], ["O", 0.3324, 0.2286, 0.747], ["O", 0.582, 0.9826, 0.6844], ["O", 0.844, 0.5799, 0.8994], ["Sc", 0.9708, 0.6897, 0.6485], ["Sc", 0.3601, 0.8493, 0.9376], ["Sc", 0.0153, 0.5959, 0.8744], ["O", 0.1717, 0.8362, 0.959], ["O", 0.4231, 0.3642, 0.687], ["O", 0.0149, 0.0079, 0.9611], ["O", 0.555, 0.2128, 0.8583], ["O", 0.3647, 0.1931, 0.6367], ["O", 0.8224, 0.705, 0.6307], ["Sc", 0.097, 0.7391, 0.762], ["O", 0.8313, 0.6569, 0.9616], ["O", 0.4466, 0.679, 0.8564], ["O", 0.0179, 0.8431, 0.9149], ["O", 0.86, 0.0266, 0.6923], ["O", 0.2297, 0.0849, 0.8381], ["Sc", 0.1724, 0.0513, 0.7637], ["O", 0.6405, 0.1858, 0.9093], ["O", 0.0944, 0.3717, 0.8037], ["O", 0.5098, 0.0941, 0.7466], ["O", 0.101, 0.5514, 0.7635], ["O", 0.837, 0.1649, 0.6355], ["Sc", 0.4424, 0.9039, 0.7652], ["O", 0.5068, 0.9896, 0.6319], ["O", 0.5027, 0.5078, 0.9601], ["O", 0.4921, 0.0164, 0.9615], ["Sc", 0.6638, 0.1465, 0.6521], ["O", 0.2057, 0.1722, 0.9113], ["O", 0.7231, 0.7285, 0.8616], ["Sc", 0.9697, 0.9385, 0.7067], ["O", 0.0052, 0.5349, 0.6344], ["O", 0.5238, 0.3393, 0.9157], ["O", 0.9084, 0.2747, 0.7447], ["O", 0.2478, 0.4673, 0.7248], ["O", 0.1276, 0.6322, 0.9099], ["O", 0.9816, 0.6059, 0.7188], ["Sc", 0.4831, 0.0642, 0.7053], ["Sc", 0.4485, 0.8256, 0.8312], ["Sc", 0.1747, 0.8849, 0.8291], ["O", 0.1359, 0.1313, 0.6903], ["O", 0.6563, 0.3116, 0.6319], ["Sc", 0.0337, 0.4358, 0.7239], ["O", 0.6907, 0.8288, 0.9638], ["O", 0.0699, 0.6794, 0.8051], ["O", 0.5413, 0.9777, 0.801], ["O", 0.6674, 0.45, 0.7429], ["O", 0.4894, 0.8643, 0.9061], ["O", 0.7528, 0.8201, 0.9117], ["Sc", 0.4619, 0.8101, 0.6543], ["O", 0.5339, 0.8307, 0.7389], ["Sc", 0.3418, 0.3518, 0.9339], ["O", 0.0135, 0.7644, 0.8569], ["Sc", 0.9743, 0.3293, 0.8426], ["Sc", 0.6723, 0.8831, 0.7069], ["O", 0.3573, 0.0173, 0.9158], ["Sc", 0.9909, 0.6659, 0.937], ["Ta", 0.5327, 0.3484, 0.6586], ["O", 0.1464, 0.3422, 0.6355], ["O", 0.0146, 0.5187, 0.9603], ["O", 0.6118, 0.9763, 0.8558], ["O", 0.1487, 0.8476, 0.6324], ["O", 0.3251, 0.6783, 0.9604], ["Sc", 0.2705, 0.3022, 0.7138], ["Sc", 0.6361, 0.1485, 0.8232], ["O", 0.6555, 0.3114, 0.9638], ["Sc", 0.1635, 0.7941, 0.7028], ["Sc", 0.996, 0.1761, 0.6623], ["Sc", 0.1695, 0.007, 0.9357], ["O", 0.9661, 0.9876, 0.8715], ["O", 0.0235, 0.8299, 0.6799], ["Sc", 0.1562, 0.1644, 0.8711], ["O", 0.308, 0.4875, 0.9101], ["O", 0.5315, 0.4956, 0.634], ["Sc", 0.6756, 0.665, 0.9435], ["O", 0.0194, 0.0857, 0.7675], ["O", 0.3191, 0.6533, 0.6316], ["Ta", 0.1581, 0.5695, 0.8016], ["O", 0.3483, 0.1789, 0.9599], ["O", 0.0349, 0.0408, 0.636], ["O", 0.1385, 0.5464, 0.845], ["O", 0.2214, 0.9252, 0.7857], ["Sc", 0.3645, 0.6697, 0.717], ["O", 0.6268, 0.8047, 0.6343], ["O", 0.584, 0.2321, 0.682], ["Sc", 0.1891, 0.0238, 0.657], ["Sc", 0.1774, 0.5143, 0.9391], ["Sc", 0.8445, 0.9933, 0.9429], ["Sc", 0.7826, 0.58, 0.7148], ["Sc", 0.9479, 0.21, 0.7788], ["O", 0.5184, 0.7094, 0.6857], ["Sc", 0.4851, 0.0173, 0.8829], ["O", 0.5394, 0.2545, 0.8022], ["O", 0.7068, 0.5202, 0.6748], ["O", 0.3004, 0.9837, 0.688], ["Sc", 0.2901, 0.4889, 0.8687], ["Ta", 0.8909, 0.8024, 0.8812], ["O", 0.8621, 0.3969, 0.8641], ["Sc", 0.421, 0.2495, 0.8359], ["O", 0.7726, 0.7612, 0.7081], ["O", 0.0897, 0.299, 0.8684], ["O", 0.3339, 0.8944, 0.8498], ["O", 0.2746, 0.7916, 0.7375], ["Sc", 0.6931, 0.366, 0.8884], ["O", 0.2489, 0.683, 0.6844], ["O", 0.344, 0.7072, 0.7955], ["Sc", 0.5306, 0.2771, 0.7603], ["O", 0.8323, 0.14, 0.9605], ["O", 0.1938, 0.3598, 0.9599], ["Ta", 0.5215, 0.1906, 0.9388]]}, "structure_after_r2scan": {"lattice_angstrom": [[9.567, 5.524, 0.0], [-9.567, 5.524, 0.0], [0.0, 0.0, 47.149]], "sites_fractional": [["Ga", 0.9979, 0.5056, 0.5953], ["Ga", 0.1658, 0.8381, 0.5944], ["Ga", 0.0015, 0.0044, 0.5977], ["Ga", 0.1641, 0.3347, 0.5973], ["Ga", 0.3298, 0.6657, 0.5935], ["Ga", 0.3366, 0.1728, 0.5968], ["Ga", 0.4986, 0.5, 0.5944], ["Ga", 0.661, 0.8344, 0.595], ["Ga", 0.4978, 0.0001, 0.5933], ["Ga", 0.6661, 0.3343, 0.5938], ["Ga", 0.8273, 0.6736, 0.5921], ["Ga", 0.8349, 0.1683, 0.596], ["N", 0.1644, 0.6704, 0.581], ["N", 0.3327, 0.0055, 0.5818], ["N", 0.1688, 0.1708, 0.5828], ["N", 0.3312, 0.4979, 0.5819], ["N", 0.4961, 0.8333, 0.5803], ["N", 0.4997, 0.3348, 0.5812], ["N", 0.6594, 0.6682, 0.5803], ["N", 0.8329, 0.0002, 0.5828], ["N", 0.6682, 0.1677, 0.5813], ["N", 0.8311, 0.5046, 0.5816], ["N", 0.9989, 0.839, 0.581], ["N", 0.9985, 0.3377, 0.5823], ["Ga", 0.1662, 0.6673, 0.5399], ["Ga", 0.3331, 0.0012, 0.5402], ["Ga", 0.1671, 0.1674, 0.5411], ["Ga", 0.3326, 0.4989, 0.5403], ["Ga", 0.4997, 0.8331, 0.5395], ["Ga", 0.4993, 0.333, 0.5399], ["Ga", 0.6651, 0.6669, 0.5394], ["Ga", 0.8338, 1.0, 0.5408], ["Ga", 0.6676, 0.1667, 0.54], ["Ga", 0.8335, 0.5004, 0.54], ["Ga", 0.0004, 0.8353, 0.54], ["Ga", 0.0001, 0.3339, 0.5407], ["N", 0.0, 0.5, 0.5264], ["N", 0.1667, 0.8333, 0.5264], ["N", 0.0, 0.0, 0.5264], ["N", 0.1667, 0.3333, 0.5264], ["N", 0.3333, 0.6667, 0.5264], ["N", 0.3333, 0.1667, 0.5264], ["N", 0.5, 0.5, 0.5264], ["N", 0.6667, 0.8333, 0.5264], ["N", 0.5, 0.0, 0.5264], ["N", 0.6667, 0.3333, 0.5264], ["N", 0.8333, 0.6667, 0.5264], ["N", 0.8333, 0.1667, 0.5264], ["Ga", 0.0, 0.5, 0.4849], ["Ga", 0.1667, 0.8333, 0.4849], ["Ga", 0.0, 0.0, 0.4849], ["Ga", 0.1667, 0.3333, 0.4849], ["Ga", 0.3333, 0.6667, 0.4849], ["Ga", 0.3333, 0.1667, 0.4849], ["Ga", 0.5, 0.5, 0.4849], ["Ga", 0.6667, 0.8333, 0.4849], ["Ga", 0.5, 0.0, 0.4849], ["Ga", 0.6667, 0.3333, 0.4849], ["Ga", 0.8333, 0.6667, 0.4849], ["Ga", 0.8333, 0.1667, 0.4849], ["N", 0.1667, 0.6667, 0.4713], ["N", 0.3333, 1.0, 0.4713], ["N", 0.1667, 0.1667, 0.4713], ["N", 0.3333, 0.5, 0.4713], ["N", 0.5, 0.8333, 0.4713], ["N", 0.5, 0.3333, 0.4713], ["N", 0.6667, 0.6667, 0.4713], ["N", 0.8333, 1.0, 0.4713], ["N", 0.6667, 0.1667, 0.4713], ["N", 0.8333, 0.5, 0.4713], ["N", 0.0, 0.8333, 0.4713], ["N", 1.0, 0.3333, 0.4713], ["Ga", 0.1667, 0.6667, 0.4298], ["Ga", 0.3333, 1.0, 0.4298], ["Ga", 0.1667, 0.1667, 0.4298], ["Ga", 0.3333, 0.5, 0.4298], ["Ga", 0.5, 0.8333, 0.4298], ["Ga", 0.5, 0.3333, 0.4298], ["Ga", 0.6667, 0.6667, 0.4298], ["Ga", 0.8333, 1.0, 0.4298], ["Ga", 0.6667, 0.1667, 0.4298], ["Ga", 0.8333, 0.5, 0.4298], ["Ga", 0.0, 0.8333, 0.4298], ["Ga", 1.0, 0.3333, 0.4298], ["N", 0.0, 0.5, 0.4163], ["N", 0.1667, 0.8333, 0.4163], ["N", 0.0, 0.0, 0.4163], ["N", 0.1667, 0.3333, 0.4163], ["N", 0.3333, 0.6667, 0.4163], ["N", 0.3333, 0.1667, 0.4163], ["N", 0.5, 0.5, 0.4163], ["N", 0.6667, 0.8333, 0.4163], ["N", 0.5, 0.0, 0.4163], ["N", 0.6667, 0.3333, 0.4163], ["N", 0.8333, 0.6667, 0.4163], ["N", 0.8333, 0.1667, 0.4163], ["Ga", 0.0, 0.5, 0.3747], ["Ga", 0.1667, 0.8333, 0.3747], ["Ga", 0.0, 0.0, 0.3747], ["Ga", 0.1667, 0.3333, 0.3747], ["Ga", 0.3333, 0.6667, 0.3747], ["Ga", 0.3333, 0.1667, 0.3747], ["Ga", 0.5, 0.5, 0.3747], ["Ga", 0.6667, 0.8333, 0.3747], ["Ga", 0.5, 0.0, 0.3747], ["Ga", 0.6667, 0.3333, 0.3747], ["Ga", 0.8333, 0.6667, 0.3747], ["Ga", 0.8333, 0.1667, 0.3747], ["N", 0.1667, 0.6667, 0.3612], ["N", 0.3333, 1.0, 0.3612], ["N", 0.1667, 0.1667, 0.3612], ["N", 0.3333, 0.5, 0.3612], ["N", 0.5, 0.8333, 0.3612], ["N", 0.5, 0.3333, 0.3612], ["N", 0.6667, 0.6667, 0.3612], ["N", 0.8333, 1.0, 0.3612], ["N", 0.6667, 0.1667, 0.3612], ["N", 0.8333, 0.5, 0.3612], ["N", 0.0, 0.8333, 0.3612], ["N", 1.0, 0.3333, 0.3612], ["H", 0.3333, 1.0, 0.3395], ["H", 0.1667, 0.1667, 0.3395], ["H", 0.3333, 0.5, 0.3395], ["H", 0.5, 0.8333, 0.3395], ["H", 0.6667, 0.6667, 0.3395], ["H", 0.6667, 0.1667, 0.3395], ["H", 0.8333, 0.5, 0.3395], ["H", 0.0, 0.8333, 0.3395], ["H", 1.0, 0.3333, 0.3395], ["Ga", 0.0015, 0.4971, 0.9994], ["Ga", 0.1682, 0.8294, 0.999], ["Ga", 0.0032, 0.9983, 0.0002], ["Ga", 0.1686, 0.3316, 0.9988], ["Ga", 0.3338, 0.6645, 0.9999], ["Ga", 0.3362, 0.1658, 0.0001], ["Ga", 0.499, 0.4968, 0.9994], ["Ga", 0.6698, 0.8311, 0.0023], ["Ga", 0.5036, 0.0008, 0.001], ["Ga", 0.6691, 0.3309, 0.002], ["Ga", 0.835, 0.663, 0.0009], ["Ga", 0.8347, 0.1629, 0.9984], ["N", 0.1679, 0.6651, 0.0136], ["N", 0.3333, 0.9978, 0.0133], ["N", 0.17, 0.1664, 0.0131], ["N", 0.3347, 0.4991, 0.0134], ["N", 0.5012, 0.8319, 0.0133], ["N", 0.5007, 0.332, 0.0137], ["N", 0.6669, 0.6611, 0.0141], ["N", 0.8374, 0.9984, 0.0143], ["N", 0.6704, 0.164, 0.0142], ["N", 0.836, 0.4973, 0.0139], ["N", 0.0026, 0.8307, 0.0133], ["N", 0.0015, 0.3304, 0.0127], ["Ga", 0.1667, 0.6666, 0.0548], ["Ga", 0.3328, 0.9996, 0.0548], ["Ga", 0.1671, 0.1671, 0.0547], ["Ga", 0.3334, 0.4998, 0.0547], ["Ga", 0.4997, 0.8329, 0.055], ["Ga", 0.4997, 0.3334, 0.0551], ["Ga", 0.6664, 0.6653, 0.0552], ["Ga", 0.8344, 0.0007, 0.0551], ["Ga", 0.6677, 0.166, 0.0552], ["Ga", 0.8343, 0.4998, 0.0552], ["Ga", 0.0007, 0.8332, 0.0548], ["Ga", 0.0001, 0.3328, 0.0543], ["N", 0.0, 0.5, 0.0687], ["N", 0.1667, 0.8333, 0.0687], ["N", 0.0, 0.0, 0.0687], ["N", 0.1667, 0.3333, 0.0687], ["N", 0.3333, 0.6667, 0.0687], ["N", 0.3333, 0.1667, 0.0687], ["N", 0.5, 0.5, 0.0687], ["N", 0.6667, 0.8333, 0.0687], ["N", 0.5, 0.0, 0.0687], ["N", 0.6667, 0.3333, 0.0687], ["N", 0.8333, 0.6667, 0.0687], ["N", 0.8333, 0.1667, 0.0687], ["Ga", 0.0, 0.5, 0.1102], ["Ga", 0.1667, 0.8333, 0.1102], ["Ga", 0.0, 0.0, 0.1102], ["Ga", 0.1667, 0.3333, 0.1102], ["Ga", 0.3333, 0.6667, 0.1102], ["Ga", 0.3333, 0.1667, 0.1102], ["Ga", 0.5, 0.5, 0.1102], ["Ga", 0.6667, 0.8333, 0.1102], ["Ga", 0.5, 0.0, 0.1102], ["Ga", 0.6667, 0.3333, 0.1102], ["Ga", 0.8333, 0.6667, 0.1102], ["Ga", 0.8333, 0.1667, 0.1102], ["N", 0.1667, 0.6667, 0.1237], ["N", 0.3333, 1.0, 0.1237], ["N", 0.1667, 0.1667, 0.1237], ["N", 0.3333, 0.5, 0.1237], ["N", 0.5, 0.8333, 0.1237], ["N", 0.5, 0.3333, 0.1237], ["N", 0.6667, 0.6667, 0.1237], ["N", 0.8333, 1.0, 0.1237], ["N", 0.6667, 0.1667, 0.1237], ["N", 0.8333, 0.5, 0.1237], ["N", 0.0, 0.8333, 0.1237], ["N", 1.0, 0.3333, 0.1237], ["Ga", 0.1667, 0.6667, 0.1653], ["Ga", 0.3333, 1.0, 0.1653], ["Ga", 0.1667, 0.1667, 0.1653], ["Ga", 0.3333, 0.5, 0.1653], ["Ga", 0.5, 0.8333, 0.1653], ["Ga", 0.5, 0.3333, 0.1653], ["Ga", 0.6667, 0.6667, 0.1653], ["Ga", 0.8333, 1.0, 0.1653], ["Ga", 0.6667, 0.1667, 0.1653], ["Ga", 0.8333, 0.5, 0.1653], ["Ga", 0.0, 0.8333, 0.1653], ["Ga", 1.0, 0.3333, 0.1653], ["N", 0.0, 0.5, 0.1788], ["N", 0.1667, 0.8333, 0.1788], ["N", 0.0, 0.0, 0.1788], ["N", 0.1667, 0.3333, 0.1788], ["N", 0.3333, 0.6667, 0.1788], ["N", 0.3333, 0.1667, 0.1788], ["N", 0.5, 0.5, 0.1788], ["N", 0.6667, 0.8333, 0.1788], ["N", 0.5, 0.0, 0.1788], ["N", 0.6667, 0.3333, 0.1788], ["N", 0.8333, 0.6667, 0.1788], ["N", 0.8333, 0.1667, 0.1788], ["Ga", 0.0, 0.5, 0.2203], ["Ga", 0.1667, 0.8333, 0.2203], ["Ga", 0.0, 0.0, 0.2203], ["Ga", 0.1667, 0.3333, 0.2203], ["Ga", 0.3333, 0.6667, 0.2203], ["Ga", 0.3333, 0.1667, 0.2203], ["Ga", 0.5, 0.5, 0.2203], ["Ga", 0.6667, 0.8333, 0.2203], ["Ga", 0.5, 0.0, 0.2203], ["Ga", 0.6667, 0.3333, 0.2203], ["Ga", 0.8333, 0.6667, 0.2203], ["Ga", 0.8333, 0.1667, 0.2203], ["N", 0.1667, 0.6667, 0.2339], ["N", 0.3333, 1.0, 0.2339], ["N", 0.1667, 0.1667, 0.2339], ["N", 0.3333, 0.5, 0.2339], ["N", 0.5, 0.8333, 0.2339], ["N", 0.5, 0.3333, 0.2339], ["N", 0.6667, 0.6667, 0.2339], ["N", 0.8333, 1.0, 0.2339], ["N", 0.6667, 0.1667, 0.2339], ["N", 0.8333, 0.5, 0.2339], ["N", 0.0, 0.8333, 0.2339], ["N", 1.0, 0.3333, 0.2339], ["H", 0.3333, 1.0, 0.2555], ["H", 0.1667, 0.1667, 0.2555], ["H", 0.3333, 0.5, 0.2555], ["H", 0.5, 0.8333, 0.2555], ["H", 0.6667, 0.6667, 0.2555], ["H", 0.6667, 0.1667, 0.2555], ["H", 0.8333, 0.5, 0.2555], ["H", 0.0, 0.8333, 0.2555], ["H", 1.0, 0.3333, 0.2555], ["O", 0.0838, 0.8785, 0.7375], ["Sc", 0.6483, 0.6674, 0.6561], ["Sc", 0.1439, 0.5041, 0.6553], ["Sc", 0.6072, 0.8011, 0.88], ["O", 0.8259, 0.1797, 0.8122], ["O", 0.0189, 0.3543, 0.6841], ["O", 0.3476, 0.3376, 0.8563], ["O", 0.3289, 0.2245, 0.7491], ["O", 0.5792, 0.9823, 0.6843], ["O", 0.8418, 0.5594, 0.8996], ["Sc", 0.9688, 0.6942, 0.6493], ["Sc", 0.3583, 0.839, 0.9379], ["Sc", 0.007, 0.5737, 0.8741], ["O", 0.1689, 0.8255, 0.9588], ["O", 0.4101, 0.3499, 0.6882], ["O", 0.0116, 0.9974, 0.9608], ["O", 0.5481, 0.1941, 0.8582], ["O", 0.359, 0.1911, 0.6375], ["O", 0.8173, 0.7011, 0.6308], ["Sc", 0.0856, 0.7192, 0.762], ["O", 0.8298, 0.6485, 0.9614], ["O", 0.4418, 0.6656, 0.8571], ["O", 0.0137, 0.8285, 0.9144], ["O", 0.8529, 0.0194, 0.6923], ["O", 0.2254, 0.0684, 0.8364], ["Sc", 0.1768, 0.0408, 0.7641], ["O", 0.6367, 0.1713, 0.9094], ["O", 0.0915, 0.3531, 0.8024], ["O", 0.4956, 0.0877, 0.7469], ["O", 0.0915, 0.5347, 0.7636], ["O", 0.831, 0.1625, 0.6356], ["Sc", 0.4271, 0.8996, 0.7656], ["O", 0.5032, 0.9902, 0.6321], ["O", 0.5021, 0.4987, 0.9597], ["O", 0.489, 0.0064, 0.9617], ["Sc", 0.6599, 0.1465, 0.6526], ["O", 0.201, 0.1577, 0.9107], ["O", 0.7161, 0.7062, 0.8631], ["Sc", 0.9668, 0.9477, 0.7124], ["O", 0.0031, 0.5388, 0.6347], ["O", 0.5187, 0.3244, 0.915], ["O", 0.9007, 0.2639, 0.7449], ["O", 0.2372, 0.4605, 0.7241], ["O", 0.1217, 0.6143, 0.9095], ["O", 0.9727, 0.6009, 0.7209], ["Sc", 0.4794, 0.0616, 0.7053], ["Sc", 0.4461, 0.8106, 0.831], ["Sc", 0.1718, 0.8669, 0.8291], ["O", 0.1284, 0.1287, 0.6912], ["O", 0.6512, 0.3124, 0.6327], ["Sc", 0.0221, 0.4286, 0.7237], ["O", 0.69, 0.8206, 0.9639], ["O", 0.0655, 0.6635, 0.8053], ["O", 0.5328, 0.9648, 0.8012], ["O", 0.6626, 0.4483, 0.7437], ["O", 0.488, 0.8516, 0.9064], ["O", 0.755, 0.8134, 0.9116], ["Sc", 0.4598, 0.8121, 0.6545], ["O", 0.5224, 0.83, 0.7387], ["Sc", 0.3386, 0.339, 0.9334], ["O", 0.0097, 0.7454, 0.857], ["Sc", 0.9694, 0.3083, 0.8416], ["Sc", 0.6667, 0.8775, 0.7082], ["O", 0.3539, 0.0042, 0.9157], ["Sc", 0.9863, 0.6499, 0.9366], ["Ta", 0.5255, 0.3461, 0.6598], ["O", 0.1418, 0.3414, 0.6359], ["O", 0.0141, 0.509, 0.9605], ["O", 0.6091, 0.9617, 0.8557], ["O", 0.1444, 0.8511, 0.6331], ["O", 0.3227, 0.6681, 0.9604], ["Sc", 0.26, 0.2936, 0.7158], ["Sc", 0.6363, 0.1344, 0.8232], ["O", 0.6494, 0.3018, 0.9637], ["Sc", 0.1552, 0.7922, 0.7039], ["Sc", 0.9876, 0.1711, 0.6628], ["Sc", 0.1652, 0.9938, 0.9355], ["O", 0.9635, 0.9706, 0.8687], ["O", 0.0125, 0.8274, 0.6819], ["Sc", 0.1544, 0.1486, 0.8703], ["O", 0.3039, 0.4727, 0.9097], ["O", 0.5213, 0.4912, 0.6341], ["Sc", 0.6743, 0.6571, 0.9433], ["O", 0.0183, 0.0736, 0.7574], ["O", 0.3148, 0.6544, 0.6321], ["Ta", 0.1526, 0.552, 0.8015], ["O", 0.3441, 0.1673, 0.9596], ["O", 0.0295, 0.0395, 0.6363], ["O", 0.1301, 0.5247, 0.8445], ["O", 0.2241, 0.91, 0.7857], ["Sc", 0.3559, 0.665, 0.7173], ["O", 0.6214, 0.8056, 0.6335], ["O", 0.5808, 0.2326, 0.6827], ["Sc", 0.1808, 0.0236, 0.6587], ["Sc", 0.1757, 0.5027, 0.9389], ["Sc", 0.8419, 0.985, 0.9429], ["Sc", 0.7759, 0.5855, 0.7164], ["Sc", 0.9458, 0.1933, 0.7768], ["O", 0.5193, 0.7092, 0.6856], ["Sc", 0.4803, 0.0019, 0.8827], ["O", 0.5405, 0.2437, 0.8024], ["O", 0.6916, 0.5235, 0.6766], ["O", 0.2951, 0.9798, 0.6888], ["Sc", 0.2852, 0.4722, 0.8683], ["Ta", 0.8896, 0.7896, 0.8807], ["O", 0.8533, 0.373, 0.8629], ["Sc", 0.4177, 0.2324, 0.8353], ["O", 0.7751, 0.7704, 0.7172], ["O", 0.0859, 0.2816, 0.868], ["O", 0.3303, 0.8777, 0.85], ["O", 0.2626, 0.7739, 0.7383], ["Sc", 0.6874, 0.3476, 0.8879], ["O", 0.2412, 0.6789, 0.685], ["O", 0.3382, 0.6877, 0.7961], ["Sc", 0.5286, 0.2749, 0.761], ["O", 0.8303, 0.1317, 0.9606], ["O", 0.1924, 0.3495, 0.9599], ["Ta", 0.5176, 0.1785, 0.9388]]}, "definitions": "The barrier for holes is the channel's valence edge less the insulator's, and that for electrons is the insulator's conduction edge less the channel's. By our own rule, the glass's valence edge passes over one filled level for every 20 anions, which in oxides usually puts it 0.2 to 0.7 eV under the highest, and with nitrogen can put it further. Its conduction edge passes over up to as many empty levels that are spread over fewer than ten atoms.", "run_times": ["r²SCAN and HSE06 on the channel's crystal (4 atoms): 11 s on 16 vCPUs (Intel Xeon).", "melt, quench and vibrations of the glass with PET-MAD, 6 runs (104 atoms): 927 to 2,133 s each on 4 vCPUs (AMD EPYC, Intel Xeon).", "r²SCAN relaxation of the glass in the DFT code, 6 runs (104 atoms): 109 to 692 s each on 16 vCPUs (AMD EPYC, Intel Xeon).", "levels of the glass in the DFT code, once with HSE06 and twice with dielectric-dependent PBE0, 6 runs (104 atoms): 247 to 506 s each on 16 vCPUs (AMD EPYC, Intel Xeon).", "melt and quench of the insulator on the channel with PET-MAD, 10 runs (286 atoms): 874 to 1,644 s each on 16 vCPUs (AMD EPYC, Intel Xeon).", "r²SCAN relaxation of the stack in the DFT code, 10 runs (376 atoms): 306 to 692 s each on 16 vCPUs (AMD EPYC, Intel Xeon)."]}